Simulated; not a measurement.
{"step": "a step that breaks N6–H286 and O249–H287 and forms N6–H287, Al194–O249 and O219–H286, which the search gave in place of N–H + H on an anion → bare N + H₂, in a cell of charge +1", "site": "a dangling bond on N, backed by three Ga", "place": "1.1 Å into the GaN from interface 2, the N face, (000-1), of GaN under Al₂O₃", "stack": "Al₂O₃ on GaN(0001)", "model": "The clean cell has 285 atoms and is 11.5 × 11.5 Å in the plane. It repeats 13 Å of GaN and 11 Å of amorphous Al₂O₃, with no vacuum. The cell is a periodic stack of 13 Å of GaN(0001), at its own r²SCAN lattice in the plane, and 11 Å of amorphous Al₂O₃, of about 3.2 g/cm³. The channel's two faces have 14 Ga–O, 12 N–Al, 3 N–H and 1 Ga–H bonds. The film has just enough oxygen to close every shell. The learned potentials NEP89 and PET-MAD melted the film and cooled it over about 110 ps, with restraints that kept the faces' chosen bonds, the layers and a small dipole, and hindered its crystallising. It was chosen from several such quenches for a clean gap and a weak field in the channel, in r²SCAN. r²SCAN made and undid 24 defects in it, to let it settle, and relaxed its atoms and its period. A real interface has many local structures, and this is only one model. The disorder of so small a cell leaves a built-in field of about 0.9 V/nm in the film, in HSE06, which shifts its levels with depth. The Al₂O₃ has partly ordered, following the crystal, with its O in five planes, so it is no true glass, though its band edges are taken as the glass's.", "method": "Plane-wave PAW DFT in our DFT code, with waves that fade out about a cutoff of 510 eV and end at 561, the one k-point (¼, ¼, ¼) and 0.01 eV of Gaussian smearing. A model of springs sketched routes for this step, with its possible partners and the sides from which they meet. PET-MAD and another learned potential followed those, and proposed 5 routes. The meta-GGA r²SCAN took a single point at each one's top, and relaxed the ends of each, with all atoms free in a fixed lattice. It ran a climbing-image nudged elastic band of five inner images on 2 of them, and the one with about the lowest top is given, with a preference for the named bonds and for low ends. The screened hybrid HSE06 then relaxed that route's ends and band again. The values in the double range-separated hybrid HISS are single points on HSE06's structures. A charge's periodic images are removed by this study's own solution of Komsa and Pasquarello's model for layered dielectrics. A band edge is the bulk's in the same functional, lined up by the potential in its layer. Every functional's start, top and end were solved with a search for lower electronic states. This is one step at one site of one model, and another mechanism can be lower. The energies have no vibrations, tunnelling or temperature.", "known_errors": "Against 10 measured activation energies of H₂'s reaction with dangling bonds and of the H's loss, with zero-point terms, HSE06 was 0.35 eV off on average (16% of their size). That missed our marks, but beat predicting no change between like cases. The others' mean misses were: HISS 0.36 eV (17%), r²SCAN 0.39 eV (18%). At the Si and Ge of a channel, its barriers counted from H₂ in the gas were on average 0.33 eV too low (21%), and its energies to free an H atom 0.48 eV too high (18%). Some of the measured barriers count from H₂ dissolved in the oxide, which could move that first error by 0.1 eV (6%) either way. Those are all in Si, SiGe, SiC or SiO₂, and no other material's, passivant's or step's energy was checked. This stack's HSE06 barrier for holes from GaN into amorphous Al₂O₃, at its (0001) face, is 0.65 eV (60%) under the median of 5 laboratories' measurements, which span 1.4 eV. This stack's HSE06 barrier for holes from GaN into amorphous Al₂O₃, at its (000-1) face, is 0.56 eV (28%) under one laboratory's measurement. This stack's HSE06 barrier for electrons from GaN into amorphous Al₂O₃, at its (0001) face, is 0.40 eV (18%) under one laboratory's measurement. In 162 cases drawn at random, a wider search from another seed found a top over 0.1 eV lower in r²SCAN for 11, by up to 1.05 eV (65% of its barrier). In 124 cases, VASP's r²SCAN barrier on the same structures differed by 0.01 eV on average (0.9%). A site alone was relaxed once from the clean stack's structure, with no search for lower forms. ", "notes": ["The path was begun for the named step, so a more direct one between these ends can be much lower.", "In HSE06 and r²SCAN the step between the relaxed ends differs from its name, as O219–H286 also forms and H286–H287 is parted at both ends.", "In r²SCAN another route's start, with the reactants placed otherwise, lies 0.31 eV under this one's, so the barrier from there is that much higher."], "conventions": "The reaction energy is the end's less the start's. Each is this route's own local minimum, with the reactants or the products side by side, and their lowest form can lie well under it. Atoms keep their numbers in the clean stack, but for added ones and the site's own H, which follow those, and z runs across the layers. Each near atom is given in one periodic image, so a bond may cross the cell's edge. An IAO charge is an atom's charge in our DFT code's intrinsic atomic orbitals. This thin cell's gap is wider than the bulk's, so it can hold a carrier on atoms that it would leave in a thick layer.", "bonds_in_HSE06": {"broken": ["N6–H286", "O249–H287"], "formed": ["N6–H287", "Al194–O249", "O219–H286"]}, "barrier_eV": {"HSE06": 0.9, "HISS": 1.03, "r²SCAN": 0.85}, "reverse_barrier_eV": {"HSE06": 1.84, "HISS": 1.91, "r²SCAN": 1.77}, "reaction_energy_eV": {"HSE06": -0.93, "HISS": -0.88, "r²SCAN": -0.92}, "eV over the neutral dangling bond alone, H₂ in the gas and a hole at the valence edge of GaN": {"start": {"HSE06": -3.95, "HISS": -4.4, "r²SCAN": -3.18}, "top": {"HSE06": -3.05, "HISS": -3.37, "r²SCAN": -2.32}, "end": {"HSE06": -4.88, "HISS": -5.28, "r²SCAN": -4.1}}, "agreement_of_the_functionals": {"spread_of_the_barrier": "0.18 eV, or 20% of HSE06's barrier", "all_give_the_reaction_energy_one_sign": true}, "paths": {"HSE06": {"distance_along_it_angstrom": [0.0, 1.39, 2.17, 3.23, 4.18, 5.34, 6.5], "uncorrected_energy_eV": [0.0, 0.92, 0.71, 0.5, -0.41, -0.73, -0.94], "lengths_angstrom": {"N6–H286": [1.01, 1.02, 1.03, 1.06, 2.23, 3.14, 4.18], "N6–H287": [2.6, 1.22, 1.04, 1.02, 1.02, 1.02, 1.02], "Al194–O249": [2.47, 2.56, 2.03, 1.99, 1.99, 2.0, 1.98], "O219–H286": [2.72, 2.61, 2.3, 1.7, 0.97, 0.96, 0.97], "O249–H287": [0.96, 1.35, 1.85, 2.37, 2.41, 2.45, 2.48], "H286–H287": [1.77, 1.49, 1.49, 1.54, 1.8, 2.32, 3.39]}}, "r²SCAN": {"distance_along_it_angstrom": [0.0, 1.38, 2.11, 3.16, 4.15, 5.21, 6.43], "uncorrected_energy_eV": [0.0, 0.87, 0.66, 0.43, -0.4, -0.7, -0.93], "lengths_angstrom": {"N6–H286": [1.02, 1.03, 1.03, 1.06, 2.26, 3.07, 4.18], "N6–H287": [2.59, 1.23, 1.04, 1.02, 1.02, 1.02, 1.02], "Al194–O249": [2.45, 2.53, 2.03, 1.99, 2.0, 2.0, 1.98], "O219–H286": [2.71, 2.57, 2.31, 1.75, 0.97, 0.97, 0.97], "O249–H287": [0.97, 1.35, 1.84, 2.37, 2.4, 2.44, 2.47], "H286–H287": [1.76, 1.49, 1.49, 1.54, 1.81, 2.25, 3.38]}}}, "hydrogen's_vibrations_in_r²SCAN": {"moving_atoms_with_all_others_held": ["H286", "H287"], "harmonic_modes_per_cm": {"start": [571, 761, 900, 1044, 3391, 3580], "top": ["611i", 570, 861, 1339, 1597, 3253], "end": [566, 942, 982, 982, 3322, 3545]}, "zero_point_energy_to_add_eV": {"barrier": {"H": -0.163, "D": -0.115}, "reverse_barrier": {"H": -0.169, "D": -0.119}, "reaction_energy": {"H": 0.006, "D": 0.004}}}, "rates": {"about": "Estimates as (kT/h) exp(−barrier/kT), with any zero-point term above, and with no entropy or tunnelling. They are for atoms that already lie as at that end, so the supply of a reactant isn't in them. A barrier under 0.15 eV has none, nor has a path with no top between its ends, or an end that is held or that lies over a dip. The isotope ratio is from the harmonic partition functions of the modes above. An error of 0.1 eV is a factor of 18 at 125 °C, and of 6 at 400 °C.", "forward at 125 °C": {"log10_per_second": {"HSE06": 3.6, "HISS": 1.9, "r²SCAN": 4.2}, "spread_in_decades": 2.3, "rate_over_that_with_D_for_every_moving_H": 4.4}, "forward at 400 °C": {"log10_per_second": {"HSE06": 7.6, "HISS": 6.7, "r²SCAN": 8.0}, "spread_in_decades": 1.3, "rate_over_that_with_D_for_every_moving_H": 2.6}, "reverse at 125 °C": {"log10_per_second": {"HSE06": -8.2, "HISS": -9.1, "r²SCAN": -7.3}, "spread_in_decades": 1.8, "rate_over_that_with_D_for_every_moving_H": 4.5}, "reverse at 400 °C": {"log10_per_second": {"HSE06": 0.6, "HISS": 0.1, "r²SCAN": 1.2}, "spread_in_decades": 1.1, "rate_over_that_with_D_for_every_moving_H": 2.6}}, "electrons_in_HSE06": {"gap of GaN, eV": 3.21, "start": {"iao_charges": {"H286": 0.28, "H287": 0.4, "N6": -0.81, "O249": -0.74}}, "top": {"iao_charges": {"H286": 0.32, "H287": 0.34, "N6": -0.81, "O249": -0.86}}, "end": {"iao_charges": {"H286": 0.41, "H287": 0.31, "N6": -0.82, "O249": -0.89}}}, "ends_in_HSE06": {"start": [{"atom": "H286", "bonds_angstrom": {"N6": 1.013}}, {"atom": "H287", "bonds_angstrom": {"O249": 0.964}}, {"atom": "N6", "bonds_angstrom": {"H286": 1.013, "Ga24": 1.954, "Ga20": 1.958, "Ga27": 1.96}, "bond_angles_degrees": [99.5, 108.6, 108.8, 112.0, 112.6, 114.2]}, {"atom": "O249", "bonds_angstrom": {"H287": 0.964, "Al222": 1.858, "Al188": 1.946}, "bond_angles_degrees": [114.1, 117.1, 122.0]}], "end": [{"atom": "H286", "bonds_angstrom": {"O219": 0.968}}, {"atom": "H287", "bonds_angstrom": {"N6": 1.019}}, {"atom": "N6", "bonds_angstrom": {"H287": 1.019, "Ga24": 1.947, "Ga20": 1.952, "Ga27": 1.962}, "bond_angles_degrees": [104.8, 107.1, 108.1, 111.2, 112.2, 113.0]}, {"atom": "O249", "bonds_angstrom": {"Al222": 1.788, "Al188": 1.842, "Al194": 1.984}, "bond_angles_degrees": [102.9, 113.6, 115.8]}]}, "near_atoms_in_HSE06_angstrom": {"start": {"H287": [0.12, 0.04, -1.22], "N6": [0.95, 0.31, 1.23], "O249": [-0.78, -0.32, -1.23], "H286": [1.11, 0.3, 0.22], "Ga20": [-0.44, 1.63, 1.64], "Al222": [-1.15, -2.04, -0.64], "Ga27": [0.52, -1.52, 1.8], "Al188": [-2.17, 1.02, -1.01], "N2": [-2.18, 1.02, 0.93], "N9": [-1.25, -1.99, 1.17], "O216": [2.34, -1.16, -1.13], "O219": [1.42, 2.49, -1.36], "Ga24": [2.72, 0.87, 1.83], "Al202": [-0.03, 3.44, -1.18], "O229": [1.01, -0.18, -3.54], "Al194": [-0.81, -0.34, -3.7], "O221": [-1.81, 1.05, -3.13], "O242": [-2.74, -2.23, -1.28], "Al236": [2.25, -1.27, -2.91], "N35": [-0.41, 1.58, 3.61], "O254": [-3.68, 0.24, -1.6], "O215": [-1.06, -2.11, -3.32], "Al259": [3.9, -0.49, -0.61], "Al179": [3.05, 2.62, -0.83], "Ga51": [0.91, 0.32, 4.32], "O210": [4.03, 1.13, -1.33], "O265": [-0.45, 3.77, -3.05], "Al247": [1.88, 0.87, -4.7], "O258": [3.21, 1.69, -3.99]}, "top, those over 0.1 Å from the start": {"H287": [0.0, 0.0, 0.0], "N6": [0.76, 0.26, 0.92], "O249": [-0.77, -0.29, -1.06], "H286": [1.41, 0.47, 0.16], "Al194": [-0.74, -0.31, -3.62]}, "end, those over 0.1 Å from the start": {"H287": [0.99, 0.24, 0.15], "O249": [-0.84, -0.33, -1.42], "H286": [1.58, 2.36, -2.42], "Al222": [-1.16, -1.95, -0.73], "Al188": [-2.11, 0.96, -1.06], "O219": [1.52, 2.59, -1.48], "Al202": [-0.11, 3.51, -1.16], "Al194": [-0.75, -0.32, -3.41], "Al179": [3.22, 2.66, -0.79]}}, "other_routes_in_r²SCAN": ["Its top lies 0.26 eV over the given one's, and in it O219–H286 also forms and H286–H287 doesn't change as named."], "run_times": ["r²SCAN relaxation in our DFT code (285 atoms): 92 s on 16 vCPUs (AMD EPYC).", "r²SCAN single point with a search for lower states in our DFT code, 2 runs (284 to 285 atoms): 141 to 419 s each on 16 vCPUs (AMD EPYC, Intel Xeon).", "sketches of the reaction's routes from a model of springs: 2 s on 2 vCPUs (AMD EPYC).", "searches for saddles and their ends with a learned potential, and not DFT (286 atoms): 72 s on one shared H100.", "r²SCAN single point in our DFT code, 5 runs (286 atoms): 55 to 137 s each on 16 vCPUs (Intel Xeon, Intel Xeon 6975P-C).", "r²SCAN relaxation of a reaction's end in our DFT code, 11 runs (284 to 286 atoms): 93 to 736 s each on 16 vCPUs (AMD EPYC, AMD EPYC 9755, AMD EPYC 9R45, Intel Xeon, Intel Xeon 6975P-C).", "search of the reaction's routes with the learned potential PET-MAD (286 atoms): 1,396 s on 16 vCPUs (AMD EPYC).", "r²SCAN elastic band in our DFT code, 2 runs (286 atoms): 51 to 68 s each on one H100.", "r²SCAN single point with a search for lower states in our DFT code, 3 runs (286 atoms): 17 to 19 s each on one H100.", "HSE06 relaxation in our DFT code (285 atoms): 342 s on 16 vCPUs (AMD EPYC).", "HSE06 single point with a search for lower states in our DFT code (285 atoms): 611 s on 32 vCPUs (AMD EPYC).", "HSE06 relaxation of a reaction's end in our DFT code, 2 runs (286 atoms): 14 to 18 s each on one H100.", "HSE06 elastic band in our DFT code (286 atoms): 139 s on one H100.", "HSE06 single point with a search for lower states in our DFT code, 3 runs (286 atoms): 39 to 43 s each on one H100.", "HSE06 relaxation of a reaction's end in our DFT code (284 atoms): 26 s on one H200.", "HSE06 single point with a search for lower states in our DFT code (284 atoms): 42 s on one H200.", "HISS single point with a search for lower states in our DFT code, 3 runs (286 atoms): 65 to 83 s each on one H100.", "HISS single point with a search for lower states in our DFT code (285 atoms): 607 s on 32 vCPUs (AMD EPYC).", "HISS single point with a search for lower states in our DFT code (284 atoms): 53 s on one H200.", "r²SCAN displacements of hydrogen in our DFT code, 3 runs (286 atoms): 332 to 1,469 s each on 16 vCPUs (AMD EPYC, Intel Xeon)."]}